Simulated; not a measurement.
{"formula": "CaIn4Bi2", "space_group": "P2_1/c", "property": "plasma frequency and Fermi velocity", "method": {"name": "r²SCAN+rVV10", "program": "The DFT code and BoltzTraP2 26.3.1", "known_error": "In our tests on 28 metals, its plasma frequencies missed the measured ones by 13% in the median and were mostly too high, most of all in the magnets Fe and FeSn, at 1.7 and 2.6 times the measured."}, "notes": ["BoltzTraP2 interpolated the bands from 2907 irreducible k-points. The sums over the Fermi surface are at 300 K, without spin–orbit coupling. The plasma frequency is Drude's, unscreened. All electrons are taken to have one mean free path λ, which isn't calculated. Correlations that make electrons heavier are left out."], "caution": "The crystal's structure or ground state is in some doubt; see the notes after the results.", "values": {"plasma_frequency_eV": 3.42, "rms_fermi_velocity_1e5_m_per_s": 6.32, "resistivity_times_mean_free_path_1e-16_ohm_m2": 28.5, "lowest_plasma_frequency_eV": 2.74, "highest_plasma_frequency_eV": 4.08, "resistivity_times_mean_free_path_along_best_axis_1e-16_ohm_m2": 21.5, "resistivity_times_mean_free_path_along_worst_axis_1e-16_ohm_m2": 39.7}, "structure": {"cell": {"a": 6.653, "b": 11.43, "c": 7.043, "beta": 129.16}, "sites": [["Ca", "2a", 0, 0, 0], ["In", "4e", 0.0479, 0.226, 0.3643], ["In", "4e", 0.4931, 0.677, 0.5538], ["Bi", "4e", 0.3302, 0.523, 0.0778]], "relaxed_in": "r²SCAN+rVV10", "starting_structure": "a calculated one from the Alexandria database"}, "ground_state": {"method": "r²SCAN+rVV10", "program": "dft", "energy_above_hull_meV_per_atom": 114, "magnetic_order": "none"}, "notes_on_the_results": {"notes": ["The plasma frequency is 4.08 eV at 7° from the normal to the ab plane, 3.31 at 7° from a and 2.74 along b, with a root mean square of 3.42. On their own k-mesh, these sums have 0.33 states per eV and atom at the Fermi level.", "The resistivity times λ is 21.5 × 10⁻¹⁶ Ω m² at 10° from the normal to the ab plane, 30.0 at 10° from a and 39.7 along b, with a harmonic mean of 28.5.", "The remaining notes are on the crystal's structure and ground state.", "The crystal's relaxation moved far from the starting structure."]}, "run_times": {"this_property": ["r²SCAN+rVV10 single point with band energies, 10 runs (14 atoms, 126 k-points): from 19 s (bands at 168 k-points) to 2.7 min (bands at 1,110 k-points) on 16 vCPUs, summing to 12 min.", "BoltzTraP2, band interpolation and Boltzmann transport, 5 runs (14 atoms, 8 bands): from 4 s (65 irreducible k-points) to 59 s (2,907 irreducible k-points) on 4 vCPUs (AMD EPYC), summing to 87 s.", "Together these used 3.4 vCPU-hours."]}}